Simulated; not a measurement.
{"formula": "NiC2O4", "space_group": "P2_1/c", "property": "shifts of the vibrations at Γ with pressure", "method": {"name": "harmonic modes at Γ, from force constants by displacements in r²SCAN+U, in cells with 2% less and more volume, with the shape and atoms relaxed, in the same magnetic order", "program": "The DFT code, with our own scripts for the modes and their slopes", "known_error": "We haven't tested a magnet's slopes against measurement, but in 14 insulators without moments, half of 62 measured slopes, all under 10 cm⁻¹ per GPa, were met within 0.4."}, "notes": ["A Grüneisen parameter is −d ln ν/d ln V, and a slope is that times the frequency over the bulk modulus, both at zero pressure and 0 K.", "In our tests, two codes' Grüneisen parameters differed by up to 0.15 for lines above 170 cm⁻¹, and mostly by up to 0.4 for those from 90 to 150, and none under 90 was compared. For a line near 90 cm⁻¹ that pressure softens fast, they were −5.9 and −4.4.", "Polar modes are taken at their transverse frequencies.", "The cell's angles change too, so the axes' changes needn't add up to the volume's.", "The remaining notes are on the crystal's structure and ground state.", "In our tests on oxides of divalent Mn or Ni, the gap in r²SCAN with a U was mostly too narrow, by up to 1.8 eV.", "r²SCAN+U can choose the wrong magnetic order, or give one to a crystal that really has none."], "values": {"highest_mode_slope_cm-1_per_GPa": 2.6, "highest_mode_gruneisen_parameter": 0.09, "least_gruneisen_parameter_of_modes_from_50_cm-1": -0.25, "modes": [{"frequency_cm-1": 112, "symmetry": "Ag", "allowed_in": "Raman", "gruneisen_parameter": 3.3, "slope_cm-1_per_GPa": 6.5, "kinetic_energy_and_motion": "O 89%; turns C₂O₄ groups"}, {"frequency_cm-1": 155, "symmetry": "Au", "allowed_in": "infrared", "gruneisen_parameter": 2.7, "slope_cm-1_per_GPa": 7.4, "kinetic_energy_and_motion": "Ni 66%, O 25%"}, {"frequency_cm-1": 156, "symmetry": "Au", "allowed_in": "infrared", "gruneisen_parameter": 2.9, "slope_cm-1_per_GPa": 7.9, "kinetic_energy_and_motion": "Ni 76%, O 17%"}, {"frequency_cm-1": 161, "symmetry": "Bu", "allowed_in": "infrared", "gruneisen_parameter": 4.5, "slope_cm-1_per_GPa": 12.9, "kinetic_energy_and_motion": "Ni 81%; stretches Ni–O"}, {"frequency_cm-1": 211, "symmetry": "Bu", "allowed_in": "infrared", "gruneisen_parameter": 0.37, "slope_cm-1_per_GPa": 1.4, "kinetic_energy_and_motion": "Ni 55%, O 33%"}, {"frequency_cm-1": 235, "symmetry": "Au", "allowed_in": "infrared", "gruneisen_parameter": 0.98, "slope_cm-1_per_GPa": 4.1, "kinetic_energy_and_motion": "Ni 51%, O 34%"}, {"frequency_cm-1": 241, "symmetry": "Bg", "allowed_in": "Raman", "gruneisen_parameter": 0.86, "slope_cm-1_per_GPa": 3.7, "kinetic_energy_and_motion": "O 98%; turns C₂O₄ groups"}, {"frequency_cm-1": 246, "symmetry": "Ag", "allowed_in": "Raman", "gruneisen_parameter": 0.33, "slope_cm-1_per_GPa": 1.4, "kinetic_energy_and_motion": "O 100%; turns C₂O₄ groups"}, {"frequency_cm-1": 253, "symmetry": "Bu", "allowed_in": "infrared", "gruneisen_parameter": 1.22, "slope_cm-1_per_GPa": 5.5, "kinetic_energy_and_motion": "O 69%, C 20%; shifts C₂O₄ groups"}, {"frequency_cm-1": 256, "symmetry": "Au", "allowed_in": "infrared", "gruneisen_parameter": 1.26, "slope_cm-1_per_GPa": 5.7, "kinetic_energy_and_motion": "O 96%; bends C₂O₄ groups"}, {"frequency_cm-1": 265, "symmetry": "Bg", "allowed_in": "Raman", "gruneisen_parameter": 0.99, "slope_cm-1_per_GPa": 4.6, "kinetic_energy_and_motion": "O 89%; turns C₂O₄ groups"}, {"frequency_cm-1": 283, "symmetry": "Au", "allowed_in": "infrared", "gruneisen_parameter": 1.77, "slope_cm-1_per_GPa": 8.8, "kinetic_energy_and_motion": "O 60%, C 25%; shifts C₂O₄ groups"}, {"frequency_cm-1": 287, "symmetry": "Bu", "allowed_in": "infrared", "gruneisen_parameter": 0.87, "slope_cm-1_per_GPa": 4.4, "kinetic_energy_and_motion": "O 80%; bends C₂O₄ groups"}, {"frequency_cm-1": 318, "symmetry": "Bg", "allowed_in": "Raman", "gruneisen_parameter": 0.87, "slope_cm-1_per_GPa": 4.9, "kinetic_energy_and_motion": "O 92%; turns C₂O₄ groups"}, {"frequency_cm-1": 319, "symmetry": "Ag", "allowed_in": "Raman", "gruneisen_parameter": 0.8, "slope_cm-1_per_GPa": 4.5, "kinetic_energy_and_motion": "O 92%; turns C₂O₄ groups"}, {"frequency_cm-1": 367, "symmetry": "Au", "allowed_in": "infrared", "gruneisen_parameter": 0.42, "slope_cm-1_per_GPa": 2.7, "kinetic_energy_and_motion": "Ni 43%, O 41%, C 16%"}, {"frequency_cm-1": 372, "symmetry": "Bu", "allowed_in": "infrared", "gruneisen_parameter": 0.31, "slope_cm-1_per_GPa": 2.1, "kinetic_energy_and_motion": "Ni 50%, O 37%; stretches Ni–O"}, {"frequency_cm-1": 474, "symmetry": "Au", "allowed_in": "infrared", "gruneisen_parameter": 0.3, "slope_cm-1_per_GPa": 2.5, "kinetic_energy_and_motion": "O 86%; bends C₂O₄ groups"}, {"frequency_cm-1": 489, "symmetry": "Bu", "allowed_in": "infrared", "gruneisen_parameter": 0.45, "slope_cm-1_per_GPa": 3.9, "kinetic_energy_and_motion": "O 90%; bends C₂O₄ groups"}, {"frequency_cm-1": 531, "symmetry": "Bu", "allowed_in": "infrared", "gruneisen_parameter": 0.21, "slope_cm-1_per_GPa": 1.9, "kinetic_energy_and_motion": "C 71%, O 29%; bends C₂O₄ groups"}, {"frequency_cm-1": 540, "symmetry": "Au", "allowed_in": "infrared", "gruneisen_parameter": 0.28, "slope_cm-1_per_GPa": 2.7, "kinetic_energy_and_motion": "C 63%, O 37%; bends C₂O₄ groups"}, {"frequency_cm-1": 542, "symmetry": "Ag", "allowed_in": "Raman", "gruneisen_parameter": 0.45, "slope_cm-1_per_GPa": 4.3, "kinetic_energy_and_motion": "O 90%; bends C₂O₄ groups"}, {"frequency_cm-1": 589, "symmetry": "Bg", "allowed_in": "Raman", "gruneisen_parameter": 0.58, "slope_cm-1_per_GPa": 6.0, "kinetic_energy_and_motion": "O 90%; bends C₂O₄ groups"}, {"frequency_cm-1": 627, "symmetry": "Ag", "allowed_in": "Raman", "gruneisen_parameter": 0.28, "slope_cm-1_per_GPa": 3.1, "kinetic_energy_and_motion": "O 86%; bends C₂O₄ groups"}, {"frequency_cm-1": 633, "symmetry": "Bg", "allowed_in": "Raman", "gruneisen_parameter": 0.34, "slope_cm-1_per_GPa": 3.8, "kinetic_energy_and_motion": "O 85%, C 15%; bends C₂O₄ groups"}, {"frequency_cm-1": 808, "symmetry": "Ag", "allowed_in": "Raman", "gruneisen_parameter": -0.25, "slope_cm-1_per_GPa": -3.6, "kinetic_energy_and_motion": "C 88%; bends C₂O₄ groups"}, {"frequency_cm-1": 814, "symmetry": "Bg", "allowed_in": "Raman", "gruneisen_parameter": -0.17, "slope_cm-1_per_GPa": -2.4, "kinetic_energy_and_motion": "C 86%; bends C₂O₄ groups"}, {"frequency_cm-1": 817, "symmetry": "Au", "allowed_in": "infrared", "gruneisen_parameter": 0.04, "slope_cm-1_per_GPa": 0.6, "kinetic_energy_and_motion": "O 77%, C 21%; bends C₂O₄ groups"}, {"frequency_cm-1": 818, "symmetry": "Bu", "allowed_in": "infrared", "gruneisen_parameter": 0.05, "slope_cm-1_per_GPa": 0.7, "kinetic_energy_and_motion": "O 77%, C 21%; bends C₂O₄ groups"}, {"frequency_cm-1": 927, "symmetry": "Bg", "allowed_in": "Raman", "gruneisen_parameter": 0.16, "slope_cm-1_per_GPa": 2.7, "kinetic_energy_and_motion": "O 78%, C 22%; stretches C–C"}, {"frequency_cm-1": 929, "symmetry": "Ag", "allowed_in": "Raman", "gruneisen_parameter": 0.18, "slope_cm-1_per_GPa": 2.9, "kinetic_energy_and_motion": "O 78%, C 22%; stretches C–C"}, {"frequency_cm-1": 1339, "symmetry": "Au", "allowed_in": "infrared", "gruneisen_parameter": 0.07, "slope_cm-1_per_GPa": 1.7, "kinetic_energy_and_motion": "O 54%, C 46%; stretches C–O symmetrically"}, {"frequency_cm-1": 1343, "symmetry": "Bu", "allowed_in": "infrared", "gruneisen_parameter": 0.08, "slope_cm-1_per_GPa": 1.9, "kinetic_energy_and_motion": "O 53%, C 46%; stretches C–O symmetrically"}, {"frequency_cm-1": 1467, "symmetry": "Bg", "allowed_in": "Raman", "gruneisen_parameter": 0.13, "slope_cm-1_per_GPa": 3.5, "kinetic_energy_and_motion": "C 70%, O 30%; stretches C–O"}, {"frequency_cm-1": 1490, "symmetry": "Ag", "allowed_in": "Raman", "gruneisen_parameter": 0.17, "slope_cm-1_per_GPa": 4.6, "kinetic_energy_and_motion": "C 69%, O 31%; stretches C–O symmetrically"}, {"frequency_cm-1": 1615, "symmetry": "Bu", "allowed_in": "infrared", "gruneisen_parameter": 0.12, "slope_cm-1_per_GPa": 3.4, "kinetic_energy_and_motion": "C 70%, O 30%; stretches C–O antisymmetrically"}, {"frequency_cm-1": 1622, "symmetry": "Ag", "allowed_in": "Raman", "gruneisen_parameter": 0.06, "slope_cm-1_per_GPa": 1.8, "kinetic_energy_and_motion": "C 77%, O 23%; stretches C–O antisymmetrically"}, {"frequency_cm-1": 1626, "symmetry": "Au", "allowed_in": "infrared", "gruneisen_parameter": 0.09, "slope_cm-1_per_GPa": 2.7, "kinetic_energy_and_motion": "C 70%, O 30%; stretches C–O antisymmetrically"}, {"frequency_cm-1": 1643, "symmetry": "Bg", "allowed_in": "Raman", "gruneisen_parameter": 0.09, "slope_cm-1_per_GPa": 2.6, "kinetic_energy_and_motion": "C 75%, O 25%; stretches C–O antisymmetrically"}], "bulk_modulus_GPa": 57, "percent_change_of_axes_for_1_percent_of_volume": {"a": 0.06, "b": 0.62, "c": 0.3}}, "structure": {"cell": {"a": 5.306, "b": 4.984, "c": 6.007, "beta": 119.98}, "sites": [["Ni", "2a", 0, 0, 0], ["C", "4e", 0.4547, 0.122, 0.91], ["O", "4e", 0.197, 0.2074, 0.8194], ["O", "4e", 0.3572, 0.7195, 0.6331]], "relaxed_in": "r²SCAN+U (U = 2.4 eV on Ni)", "starting_structure": "a calculated one from the Materials Project"}, "ground_state": {"method": "r²SCAN+U", "program": "dft", "energy_above_hull_meV_per_atom": 88, "magnetic_order": "antiferromagnetic"}, "notes_on_the_results": {"notes": ["A separate calculation of its harmonic spectrum, by frozen waves, found no imaginary mode at its own wavevectors."]}, "run_times": {"this_property": ["r²SCAN+U relaxation in a fixed cell, 7 runs (28 atoms, 150 k-points, spin-polarised): from 26 s (2 steps) to 45 s (5 steps) on 16 vCPUs (AMD EPYC), summing to 4.2 min.", "r²SCAN+U finite-difference Γ-point phonons with their ground state, 3 runs (28 atoms, 36 k-points, spin-polarised): 3.4 to 7.2 min each on 16 vCPUs, summing to 15 min.", "Together these used 5.2 vCPU-hours."]}}